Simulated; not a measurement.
{"formula": "GdTiGe", "space_group": "P4/nmm", "property": "optical response and colour of a metal", "method": {"name": "r²SCAN", "program": "dft", "known_error": "In our tests on 21 metals, its reflectance near 633 nm missed the measured one by 4 percentage points in the median, but by 19 to 28 in copper, TiN and AuAl₂, and in an earlier test by 38 in VN."}, "notes": ["The spectrum is that of independent particles, without local fields or spin–orbit coupling. The free electrons' damping isn't calculated, but taken as 0.1 eV. The transitions between bands are smeared by 0.1 eV, and their lifetimes, which would smooth peaks and dips, are left out.", "A reflectance is a flat surface's at normal incidence, and the colour is that of its mirror reflection in daylight. They and ε are means over polarisations. The film is free-standing and has that mean ε, and the sunlight is AM1.5G. The sphere is far smaller than the wavelength, and a value for a range is a mean over photon energy.", "The lowest plasmon is taken as the first energy at which ε₁ rises through zero with an ε₂ under 2, or under 5 if that zero is sharp. The strongest peak of energy loss can lie far higher. Over 8 eV ε₁ often grazes zero, so the plasmon can be many eV wide, and another zero could have counted. Its energy hasn't been tested against measurement.", "The remaining notes are on the crystal's structure and ground state.", "A real form can lie above another if it is made at high pressure or temperature. DFT can also misrank two forms, as r²SCAN puts rutile above anatase, and hcp Co above bcc.", "r²SCAN can give a metal moments that are too large, or that the real one lacks, and can choose the wrong order."], "caution": "Some of these results are doubtful; see the notes after them.", "values": {"unscreened_plasma_energy_of_free_electrons_eV": 2.24, "least_unscreened_plasma_energy_over_polarisations_eV": 0.24, "polarisation_of_plasmon_and_onset": "across c", "lowest_plasmon_eV": 15.39, "interband_onset_eV": null, "reflectance_percent": {"450 nm": 46, "550 nm": 45, "633 nm": 45, "650 nm": 45}, "permittivity_at_633_nm": {"ε1": 7.8, "ε2": 16}, "interband_ε2": {"0.5 eV": 23, "0.75 eV": 26, "1 eV": 18, "1.25 eV": 18, "1.5 eV": 17, "2 eV": 16, "3 eV": 12, "5 eV": 8.7}, "colour_CIELAB": {"L*": 73, "a*": -1, "b*": -1, "C*": 1}, "sunlight_absorbed_by_an_opaque_piece_percent": 53, "daylight_through_a_10_nm_film_percent": 27, "width_of_hyperbolic_range_eV": 0.0, "absorption_of_a_small_sphere_in_water_um2_per_um3": {"400 to 700 nm": 14, "700 to 1350 nm": 5.3}, "mean_interband_ε2_from_800_to_2500_nm": 20}, "structure": {"origin_choice": 2, "cell": {"a": 4.047, "c": 7.859}, "sites": [["Gd", "2c", 0.25, 0.25, 0.3524], ["Ti", "2a", 0.75, 0.25, 0], ["Ge", "2c", 0.25, 0.25, 0.7677]], "relaxed_in": "r²SCAN", "starting_structure": "a measured one from the Crystallography Open Database"}, "ground_state": {"method": "r²SCAN", "program": "dft", "energy_above_hull_meV_per_atom": 6, "magnetic_order": "antiferromagnetic"}, "notes_on_the_results": {"notes": ["The free electrons' plasma energy is 2.24 eV (2.7 across c and 0.2 along c). The plasmon is given for light polarised across c, where the crystal conducts best. That polarisation's ε₁ first rises through zero at 0.59 eV, but with an ε₂ of 22 that is too damped to count as a plasmon. The lowest zero that is sharp, or has little loss, is the plasmon at 15.39 eV.", "For light polarised across c, the ε₂ of the transitions between bands is already over 1 at 0.3 eV, the lowest energy that is looked at, so no onset is given. A clear window, in which it stays under 1 just above the plasmon, is looked for only where the plasmon lies under 5 eV.", "At 633 nm, depending on the polarisation, it reflects 46% across c and 42% along c, a contrast of 4 points.", "The absorption of a small sphere of it in water has no strong, clear peak between 0.5 and 5 eV, but rises to 47 μm² per μm³ by 5 eV. The sphere's plasmon needs ε₁ near −3.5 and a small ε₂.", "From 5.22 eV to 5.70 eV, ε₁ is negative for one polarisation and positive for another, and that is the widest of several such stretches. But to count as hyperbolic it has to be larger in size than ε₂ in both, and no such range is 0.05 eV wide. Within that stretch it comes nearest at 5.43 eV, where ε is −0.72 + 7.4i across c and 0.82 + 8.3i along c.", "These are the figures of the magnetic order that is given, and can change much with that order. The plasma energy and colour can be far off if the moments are false. Its magnetic order, with its orbitals, has less symmetry than the structure, and so adds to any difference between polarisations. Domains, or warmth, would average that part out. r²SCAN misplaces the f levels of Gd, so the transitions from or to them are unreliable.", "The remaining notes are on the crystal's structure and ground state.", "The crystal lies 6 meV per atom above another structure of this formula, a measured one (COD 1522160) in space group I4/mmm."]}, "run_times": {"this_property": ["r²SCAN single point with independent-particle optics (12 atoms, 324 k-points, 142 empty bands, spin-polarised): 82 min on 16 vCPUs (AMD EPYC)."]}}